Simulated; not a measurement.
{"step": "H2* + O* → OH* + H*", "face": "Ru(10-11)", "about": "Part of a network of reactions for the thermal atomic layer deposition of Ru on itself. The slab was cut from the crystal at rev-vdW-DF2's lattice (a = 2.711, c = 4.276 Å), and is 6.5 Å thick, with its lowest 50% of atoms held. In rev-vdW-DF2 its surface energy is 10% above that of the lowest face that was tried, (0001). In rev-vdW-DF2's tests of this slab with Cl, CO and an adatom, a finer k-mesh than the energies' moved an energy of adsorption by up to 0.02 eV (1.0%), a wider cell (where the site was the same) by 0.008 eV (0.4%), and more held layers by 0.09 eV (4.8%), where the percentages are of those energies' mean size.", "method": "Plane-wave PAW DFT in our DFT code. rev-vdW-DF2 made the structures and vibrations, from starts that learned potentials proposed, and r²SCAN+rVV10, optB88-vdW and RPBE are single points on those structures. optB88-vdW is close kin to rev-vdW-DF2, so their agreement shows little, and RPBE has no dispersion, so it binds large fragments too weakly. A star marks what is adsorbed. Each fragment is alone in its cell on a clean face, where a film that grows is crowded and rough. Energies are electronic, with no zero-point energy unless they say so. The slab is Ru56, with its lowest 28 atoms held, in a cell of 0.93 nm² by 22.5 Å, with a dipole correction. Its k-mesh is 2×2 shifted for structures and 3×3 for energies, which are extrapolated from a Gaussian smearing of 0.2 eV. Each energy had a search for lower electronic states. rev-vdW-DF2's also tested for a magnet, and the other methods have spin only where it found one. Wavenumbers are with the slab held still, so by the reduced mass the stretch of a bond to one of its atoms is too low, by up to about half where that atom is much the lighter. Reactants and products are each at their lowest found, and apart, from runs that aren't among those timed here. For a metal complex that any cycle doses, a whole silane, H2, O2, O3 and N2O, that is only among the forms in which it lands from the gas. Atoms count as bonded within 1.22 times the sum of their covalent radii plus 0.1 Å, and hollows of different stacking aren't told apart.", "search": "The learned potential PET-MAD began 18 scans and 40 guesses with the bonds half made, and refined the lowest, which it also tried at 24 other places. Another learned potential climbed from 32 copies of the lowest tops. DFT tried 2 of the lowest paths, and a lower one may exist. Moves between sites and conformers are taken to be faster than the step. One calculator jumped between all these structures, which is the likely cause of any warning on its trajectory's energy.", "known_errors": ["Against 15 barriers of small molecules on Ru, Rh, Ir and NiAl, derived from measurements (three are those of functionals that match molecular beams, one of them RPBE), the mean absolute error was 0.41 eV (46% of the mean size) in rev-vdW-DF2, 0.50 (55%) in r²SCAN+rVV10, 0.35 (39%) in optB88-vdW and 0.16 (18%) in RPBE. On average rev-vdW-DF2 put the 7 from the gas 0.56 eV (77%) too low, the 5 splittings on the surface 0.29 eV (31%) too low and the 3 recombinations 0.28 eV (22%) too high. In rev-vdW-DF2, 29 differences between them of over 0.2 eV (0.87 on average) were 58% off, and 86% had the right sign. So rev-vdW-DF2 missed our pass mark (0.2 eV and 25%, with differences under 50% off and 85% right in sign). RPBE met it. Trends between faces are barely tested. No measured case had a halogen, a precursor or a large ligand, or was on Mo or a silicide.", "A random 162 steps were searched again on PET-MAD alone, about three times as hard and from another seed. In rev-vdW-DF2 its top was over 0.1 eV lower (about 14% of a typical barrier) in 24, and that much higher in 11. Only 10 of the lower ones were converged saddles that lead to the products, and those were at most 0.5 eV lower.", "As a test of the program alone, VASP made r²SCAN+rVV10 single points on the same structures for 1099 steps of smaller fragments without spin. Its barriers differed from our DFT code's by a mean 0.004 eV (0.6% of their mean size), and by at most 0.03."], "outcome": "The top is a saddle that was converged on DFT's forces, with a negative curvature along its mode. DFT relaxations from its two sides gave the structures before and after it. Those could stop at 0.05 eV/Å, so either may be a shelf and no true minimum.", "top_above_the_reactants_eV": {"rev-vdW-DF2": 1.03, "r²SCAN+rVV10": 1.09, "optB88-vdW": 1.03, "RPBE": 1.07, "range": "0.06 eV, 6% of their mean size (0.06 eV without RPBE)"}, "reaction_energy_eV": {"rev-vdW-DF2": -0.22, "r²SCAN+rVV10": -0.31, "optB88-vdW": -0.19, "RPBE": -0.14, "range": "0.17 eV, 79% of their mean size (0.12 eV without RPBE)", "signs": "agree"}, "rates": {"about": "By transition-state theory, at kT/h over the highest in free energy of the top and the two sides, with no tunnelling, diffusion or count of equivalent paths. Where two fragments meet, a constant is per site, and is to be multiplied by both coverages. The adsorbate's atoms vibrate harmonically on a rigid slab, with imaginary modes and those under 50 cm⁻¹ raised to that, which understates the entropy of what is loosely bound.", "°C": [200, 300, 400], "forward": {"rev-vdW-DF2_zero_point_change_to_the_top_eV": -0.08, "rev-vdW-DF2_prefactor_over_the_top_at_300_°C_per_s": "2.9e+12", "log10_rate_constant_per_s": {"rev-vdW-DF2": [2.4, 4.2, 5.4], "r²SCAN+rVV10": [1.7, 3.6, 4.9], "optB88-vdW": [2.4, 4.1, 5.4], "RPBE": [1.9, 3.8, 5.1], "range": [0.7, 0.6, 0.5], "range_without_RPBE": [0.7, 0.6, 0.5]}}, "backward": {"rev-vdW-DF2_zero_point_change_to_the_top_eV": -0.17, "rev-vdW-DF2_prefactor_over_the_top_at_300_°C_per_s": "8.6e+12", "log10_rate_constant_per_s": {"rev-vdW-DF2": [1.4, 3.5, 4.9], "r²SCAN+rVV10": [-0.3, 2.1, 3.7], "optB88-vdW": [1.7, 3.7, 5.1], "RPBE": [1.8, 3.8, 5.2], "range": [2.1, 1.7, 1.5], "range_without_RPBE": [2.0, 1.6, 1.4]}}}, "in_rev-vdW-DF2": {"apart": {"H2*": "H to 1 Ru (×2)", "O*": "O to 3 Ru", "H*": "H to 3 Ru", "OH*": "O to 3 Ru"}, "along_the_path": {"before": {"eV_against_the_top_on_the_structures_mesh": -0.47, "parting_H1–H2_Å": 0.91, "forming_H1–O3_Å": 3.19, "bonded": "H to 1 Ru (×2); O to 2 Ru"}, "top": {"eV_against_the_top_on_the_structures_mesh": 0.0, "parting_H1–H2_Å": 1.01, "forming_H1–O3_Å": 1.49, "bonded": "H to 1 Ru (×2); O to 2 Ru"}, "after": {"eV_against_the_top_on_the_structures_mesh": -1.05, "parting_H1–H2_Å": 2.12, "forming_H1–O3_Å": 0.98, "bonded": "H to 2 Ru; O to 2 Ru"}}, "at_the_top": {"bonds_to_the_slab_Å": {"H1–Ru(s)": [1.98], "H2–Ru(s)": [1.8], "O3–Ru(s)": [1.95, 1.97]}, "bader_charge_e": -0.82, "bader_charges_e": {"H1": 0.24, "H2": -0.2, "O3": -0.86}, "work_function_eV": {"clean": 5.2, "with_it": 5.3}, "d_band_centre_of_the_bonded_atoms_when_clean_eV": -1.38, "largest_move_of_a_slab_atom_Å": 0.13, "wavenumbers_cm-1": "1042i 207 355 383 479 533 837 1202 1539", "structure_Å": "H1 0.00 0.00 1.29; H2 0.18 -0.99 1.29; O3 0.32 1.45 1.33; Ru(s) -1.14 -1.06 0.07; Ru(s) 1.57 1.68 -0.16; Ru(s) -1.18 1.72 0.09"}}, "run_times": ["a search for a fragment's poses with the learned potential PET-MAD (58 atoms): 219 s on 16 vCPUs (Intel Xeon).", "a search for a step's saddles with the learned potential PET-MAD (59 atoms): 893 s on 16 vCPUs (Intel Xeon).", "rev-vdW-DF2 search for a saddle and its ends in our DFT code, with the learned potential PET-MAD choosing the steps, 2 runs (59 atoms): 356 to 478 s each on 16 vCPUs (AMD EPYC, Intel Xeon).", "rev-vdW-DF2 relaxation of a slab in our DFT code (56 atoms): 27 s on 16 vCPUs (AMD EPYC).", "rev-vdW-DF2 single point on a slab in our DFT code, with a search for lower electronic states, 3 runs (56 to 59 atoms): 19 to 310 s each on 16 vCPUs (AMD EPYC).", "r²SCAN+rVV10 single point on a slab in our DFT code, with a search for lower electronic states, 2 runs (56 to 59 atoms): 134 to 398 s each on 16 vCPUs (AMD EPYC, Intel Xeon).", "optB88-vdW single point on a slab in our DFT code, with a search for lower electronic states, 2 runs (56 to 59 atoms): 45 to 47 s each on 16 vCPUs (AMD EPYC, Intel Xeon).", "RPBE single point on a slab in our DFT code, with a search for lower electronic states, 2 runs (56 to 59 atoms): 38 to 65 s each on 16 vCPUs (Intel Xeon).", "searches for saddles and their ends with a learned potential, and not DFT (59 atoms): 12 s on one shared H100.", "rev-vdW-DF2 force constants of an adsorbate by finite differences in our DFT code (59 atoms): 502 s on 16 vCPUs (Intel Xeon)."]}